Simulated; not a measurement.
{"material": "Rh(001) on ThO₂(110) (fluorite structure)", "family": "metal films on oxides and halides", "design": {"metal": "Rh(001)", "substrate": "ThO2(110)"}, "interface": "Rh(001) on ThO₂(110) (fluorite structure)", "metal_structure": "fcc", "model": "A clean film on a clean face, at 0 K. It is strained to a common cell with at least six of its atoms to a layer, and never to a smaller one or a multiple of that, even where the two lattices match, so it usually meets the face at many different sites. The work of adhesion is the work to part them, or twice the metal's surface energy if that is less. The contact angle follows from it by the Young–Dupré equation.", "method": "r²SCAN+rVV10 with PAW at 450 eV, in the DFT code. The learned potential PET-MAD searched for the face's reconstruction and the film's placing, and DFT relaxed the lowest that it found, with the ceramic's lower half held and the film's outer layers rigid. There is no dipole correction. Each material's crystal and surface energy, and an insulator's band edges, were calculated once beforehand, and aren't among this design's timed runs.", "check_against_measurements": {"summary": "The work of adhesion was compared with published wetting, mostly read at second hand (Harding 1970, Ogino 1973, Li 1992, Gladkikh 2015, and others). Nearly all is of liquid drops, whose works were divided by 0.78, the median ratio of the liquids' measured tensions to the calculated surface energies. On 46 pairs, changes were 0.73 J/m² off, against 0.84 for predicting none, but changes of substrate alone were no better than predicting none, and Fe, Co and Ni on silica came out about 1 J/m² too low. So the least change is supported only for a change of metal. A single contact angle, fitted to all pairs, does better, at 0.60. Pairs that reacted in the laboratory were left out, though some are allowed here, such as Ti on MgO. The angle was not scored, and the height and the barrier are unchecked. Three pairs that were found later, on Y₂O₃ and BaTiO₃, were missed by 0.4 to 0.6 J/m², and leave those figures nearly as they are. Only 16 of the listed crystals were compared, so the rest are unchecked, as are films of Sb, Bi and compounds.", "properties": {"work of adhesion": {"bar": "missed, with an error in a change of 0.73 J/m² where at most 0.45 was allowed, and 73% of signs right where 80% were needed", "least_change_taken_as_resolved": "0.8 J/m²"}}, "failed": {"a work of adhesion's change between two substrates": "an error in a change of 0.68 J/m², against a bar of 0.45 and 0.60 for predicting no change"}}, "work_of_adhesion_J_per_m2": 1.78, "work_to_part_J_per_m2": 1.78, "work_to_part_before_sides_relax_J_per_m2": 2.11, "work_to_part_by_PET_MAD_J_per_m2": 1.08, "given_back_as_sides_relax_J_per_m2": {"film": 0.23, "ceramic": 0.1}, "contact_angle_degrees": 115, "metal_surface_energy_J_per_m2": 3.08, "ceramic_surface_energy_mean_of_both_faces_J_per_m2": 1.63, "first_layer_above_highest_ceramic_atom_angstrom": 2.2, "first_layer_to_nearest_ceramic_atom": {"Rh–O": {"least_angstrom": 2.18, "mean_angstrom": 2.5, "film_atoms": 6, "film_atoms_near_the_least": 4, "near_means_within_angstrom": 0.35}, "Rh–Th": {"least_angstrom": 2.86, "mean_angstrom": 2.97, "film_atoms": 6, "film_atoms_near_the_least": 6, "near_means_within_angstrom": 0.35}}, "in_the_top_angstrom_of_a_cell_of_the_bare_face": "2 O and 1 Th", "area_angstrom2": 44.1, "film_principal_strains": [0.0428, -0.0168], "angle_as_laid_between_film_shortest_in_plane_bond_and_face_shortest_repeat_degrees": 0.0, "k_mesh": [5, 3, 1], "electron_barrier_with_HSE06_edges_eV": 3.11, "ceramic_HSE06_gap_on_its_mesh_eV": 6.26, "barrier_range_over_the_middle_atoms_eV": 0.22, "barrier_definition": "The bulk's HSE06 conduction edge, lined up on the electrostatic potential at the slab's middle atoms, less the slab's r²SCAN+rVV10 Fermi level. The range is the span of those atoms' line-ups. That span is between single sites of a thin, relaxed slab, and isn't the mean's error. In 173 test designs the innermost atoms alone moved the mean by at most about 0.25 eV.", "bulk_HSE06_and_r2SCAN_edges_seconds_on_16_CPUs": 8, "structure_relaxed_by_PET_MAD": {"cell_angstrom": [[0.0, 5.587, 0.0], [-7.901, 0.0, 0.0], [0.0, 0.0, 26.699]], "elements": ["O", "O", "Th", "Th", "O", "O", "O", "O", "Th", "Th", "O", "O", "O", "O", "Th", "Th", "O", "O", "O", "O", "Th", "Th", "O", "O", "O", "O", "Th", "Th", "O", "O", "Rh", "Rh", "Rh", "Rh", "Rh", "Rh", "Rh", "Rh", "Rh", "Rh", "Rh", "Rh", "Rh", "Rh", "Rh", "Rh", "Rh", "Rh", "Rh", "Rh", "Rh", "Rh", "Rh", "Rh"], "positions_angstrom": [[-1.975, 4.272, 5.5], [-5.926, 4.272, 5.5], [-3.95, 0.001, 5.588], [-7.9, 0.001, 5.588], [-1.975, 1.316, 5.5], [-5.926, 1.316, 5.5], [-3.95, 1.381, 7.403], [-7.901, 1.381, 7.403], [-1.975, 2.794, 7.338], [-5.925, 2.794, 7.338], [-3.95, 4.206, 7.403], [-7.901, 4.206, 7.403], [-1.975, 4.19, 9.384], [-5.926, 4.19, 9.384], [-3.95, 0.0, 9.384], [0.0, 0.0, 9.384], [-1.975, 1.397, 9.384], [-5.926, 1.397, 9.384], [-3.952, 1.415, 11.324], [-7.899, 1.392, 11.392], [-1.97, 2.795, 11.437], [-5.925, 2.796, 11.439], [-3.949, 4.174, 11.325], [-7.901, 4.197, 11.39], [-2.002, 4.22, 13.36], [-5.895, 4.223, 13.361], [-3.946, 0.001, 13.203], [-7.899, 0.003, 13.306], [-2.004, 1.367, 13.354], [-5.891, 1.37, 13.361], [-5.336, 1.477, 15.449], [-2.56, 1.478, 15.453], [-7.898, 1.438, 15.794], [-5.337, 4.117, 15.452], [-2.559, 4.118, 15.455], [-7.899, 4.158, 15.794], [-6.552, 2.798, 17.525], [-3.952, 2.798, 17.311], [-1.35, 2.801, 17.525], [-6.546, 0.005, 17.453], [-3.953, 0.006, 17.285], [-1.357, 0.006, 17.452], [-5.268, 1.402, 19.305], [-2.634, 1.402, 19.305], [-7.902, 1.402, 19.305], [-5.268, 4.196, 19.305], [-2.634, 4.196, 19.305], [-7.902, 4.196, 19.305], [-6.585, 2.799, 21.199], [-3.951, 2.799, 21.199], [-1.318, 2.799, 21.199], [-6.585, 0.006, 21.199], [-3.951, 0.006, 21.199], [-1.318, 0.006, 21.199]]}, "structure_relaxed_by_DFT": {"cell_angstrom": [[0.0, 5.587, 0.0], [-7.901, 0.0, 0.0], [0.0, 0.0, 26.699]], "elements": ["O", "O", "Th", "Th", "O", "O", "O", "O", "Th", "Th", "O", "O", "O", "O", "Th", "Th", "O", "O", "O", "O", "Th", "Th", "O", "O", "O", "O", "Th", "Th", "O", "O", "Rh", "Rh", "Rh", "Rh", "Rh", "Rh", "Rh", "Rh", "Rh", "Rh", "Rh", "Rh", "Rh", "Rh", "Rh", "Rh", "Rh", "Rh", "Rh", "Rh", "Rh", "Rh", "Rh", "Rh"], "positions_angstrom": [[-1.975, 4.272, 5.5], [-5.926, 4.272, 5.5], [-3.95, 0.001, 5.588], [-7.9, 0.001, 5.588], [-1.975, 1.316, 5.5], [-5.926, 1.316, 5.5], [-3.95, 1.381, 7.403], [-7.901, 1.381, 7.403], [-1.975, 2.794, 7.338], [-5.925, 2.794, 7.338], [-3.95, 4.206, 7.403], [-7.901, 4.206, 7.403], [-1.975, 4.19, 9.384], [-5.926, 4.19, 9.384], [-3.95, 0.0, 9.384], [0.0, 0.0, 9.384], [-1.975, 1.397, 9.384], [-5.926, 1.397, 9.384], [-3.95, 1.412, 11.323], [-7.9, 1.395, 11.375], [-1.976, 2.794, 11.392], [-5.924, 2.794, 11.392], [-3.95, 4.176, 11.323], [-7.901, 4.192, 11.375], [-2.009, 4.22, 13.337], [-5.892, 4.22, 13.337], [-3.95, 0.001, 13.191], [-7.901, 0.001, 13.267], [-2.008, 1.368, 13.336], [-5.892, 1.369, 13.338], [-5.329, 1.487, 15.437], [-2.572, 1.486, 15.438], [-7.901, 1.422, 15.751], [-5.329, 4.105, 15.437], [-2.571, 4.104, 15.438], [-7.901, 4.169, 15.751], [-6.558, 2.795, 17.484], [-3.95, 2.795, 17.301], [-1.342, 2.795, 17.484], [-6.535, 0.002, 17.407], [-3.95, 0.002, 17.282], [-1.365, 0.002, 17.407], [-5.267, 1.399, 19.269], [-2.633, 1.399, 19.269], [-7.9, 1.399, 19.269], [-5.267, 4.192, 19.269], [-2.633, 4.192, 19.269], [-7.9, 4.192, 19.269], [-6.584, 2.795, 21.163], [-3.95, 2.795, 21.163], [-1.316, 2.795, 21.163], [-6.584, 0.002, 21.163], [-3.95, 0.002, 21.163], [-1.316, 0.002, 21.163]]}, "run_times": ["search of a film's placings with PET-MAD (54 atoms): 55 s on 16 vCPUs (AMD EPYC).", "r²SCAN+rVV10 relaxation of a slab, 5 runs (24 to 54 atoms): 21 to 157 s each on 16 vCPUs (AMD EPYC, Intel Xeon).", "r²SCAN+rVV10 levels of a slab (54 atoms): 28 s on 16 vCPUs (AMD EPYC)."]}